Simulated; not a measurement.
{"formula": "C20H12Cd3N14S6", "space_group": "P-1", "property": "surface energy and band edges", "of": {"face": "(1 1 0)", "termination": "S (out of CS), with C (out of CS) at 1.08 Å and CdCN at 1.66 Å beneath it as cut"}, "method": {"name": "r²SCAN+rVV10 on a slab, with HSE06 for the band edges that are marked so", "program": "dft", "known_error": "In our tests on ten faces, ionisation energies were on average 0.4 eV off in HSE06 and 0.8 in r²SCAN, and up to 1.1 and 1.7 too low (MgO), and seven faces' affinities 0.3 and 0.4 eV off on average, and up to 0.9 and 1.2; the surface energy is untested."}, "notes": ["The band edges are the crystal's own, and leave out the face's states in the gap.", "Layers, chains or molecules can stay where the learned potential left them, with forces under the limit, so the outer atoms' moves are unsure.", "The cut isn't flat, but goes round some atoms.", "The cut breaks 1.7 Cd–S (2.76 Å) bonds per nm², for the two new faces together.", "The slab is bare and stoichiometric. A learned potential (PET-OMat) chose its cut and starting positions, from which r²SCAN+rVV10 relaxed it, with its middle held. A reconstruction may have been missed.", "The remaining notes are on the crystal's structure and ground state.", "The gap in r²SCAN+rVV10 is typically 20 to 30% too narrow, by our tests."], "values": {"surface_energy_J_per_m2": 0.16, "ionisation_energy_eV": 6.55, "electron_affinity_eV": 4.1, "ionisation_energy_hse06_eV": 6.99, "electron_affinity_hse06_eV": 3.71, "gap_at_face_eV": 1.95, "filled_surface_states_above_valence_top_eV": 0.5, "tensile_surface_stress_averaged_over_directions_N_per_m": 0.1, "outer_atoms_move_out_from_slab_middle_A": {"S": -0.27}}, "structure": {"cell": {"a": 6.865, "b": 8.427, "c": 13.747, "alpha": 86.9, "beta": 84.67, "gamma": 68.71}, "sites": [["Cd", "1a", 0, 0, 0], ["Cd", "2i", 0.1453, 0.5354, 0.6832], ["C", "2i", -0.0108, 0.7001, 0.4666], ["C", "2i", 0.1081, 0.3028, 0.1049], ["C", "2i", 0.2578, 0.8514, 0.7804], ["C", "2i", 0.2791, 0.8659, 0.1889], ["C", "2i", 0.3175, 0.9222, 0.3983], ["C", "2i", 0.3546, 0.8778, 0.4941], ["C", "2i", 0.3897, 0.3876, 0.8907], ["C", "2i", 0.4405, 0.7621, 0.2444], ["C", "2i", 0.4521, 0.7146, 0.0534], ["C", "2i", 0.5038, 0.2917, 0.5076], ["N", "2i", -0.0018, 0.6784, 0.5513], ["N", "2i", 0.047, 0.2379, 0.0472], ["N", "2i", 0.2375, 0.7519, 0.7297], ["N", "2i", 0.2872, 0.8398, 0.0942], ["N", "2i", 0.3967, 0.3639, 0.7952], ["N", "2i", 0.4342, 0.7837, 0.3443], ["N", "2i", 0.4564, 0.3493, 0.598], ["H", "2i", 0.1438, 0.9667, 0.2212], ["H", "2i", 0.2207, 0.0401, 0.3653], ["H", "2i", 0.2556, 0.49, 0.9228], ["H", "2i", 0.2885, 0.9561, 0.557], ["H", "2i", 0.4348, 0.3743, 0.4474], ["H", "2i", 0.4572, 0.6977, 0.9755], ["S", "2i", 0.0309, 0.2622, 0.6502], ["S", "2i", 0.1868, 0.4003, 0.1835], ["S", "2i", 0.283, 0.994, 0.849]], "relaxed_in": "r²SCAN+rVV10", "starting_structure": "a measured one from the Crystallography Open Database", "slab": {"atoms": 165, "thickness_A": 18.5, "surface_cell": {"a": 8.72, "b": 13.75, "gamma": 91.2}}}, "ground_state": {"method": "r²SCAN+rVV10", "program": "dft", "energy_above_hull_meV_per_atom": 275, "magnetic_order": "none"}, "run_times": {"this_property": ["The learned potential PET-OMat, first guess at the structure, which DFT may not use (55 atoms): 40 s on 4 vCPUs (AMD EPYC).", "The learned potential PET-OMat, screening and relaxations of candidate slabs, 4 runs: from 4.5 min (at most 128 atoms, 1 face) to 17 min (at most 128 atoms, 10 faces) on 16 vCPUs, summing to 36 min.", "r²SCAN+rVV10 relaxation in a fixed cell, 6 runs (cell with vacuum): from 70 s (110 atoms, 4 k-points, 11 steps) to 3.1 min (165 atoms, 4 k-points, 16 steps) on 16 vCPUs (AMD EPYC), summing to 12 min.", "r²SCAN+rVV10 single point, 12 runs: from 11 s (55 atoms, 18 k-points) to 66 s (165 atoms, 6 k-points, cell with vacuum) on 16 vCPUs, summing to 5.8 min.", "r²SCAN+rVV10 single point with band energies, 5 runs: from 10 s (55 atoms, 12 k-points, bands at 1 k-point) to 2.5 min (165 atoms, 6 k-points, bands at 17 k-points, cell with vacuum) on 16 vCPUs (AMD EPYC), summing to 6.3 min.", "HSE06 single point with band energies (55 atoms, 12 k-points, bands at 2 k-points): 36 s on 32 vCPUs (AMD EPYC).", "HSE06 single point, 3 runs (cell with vacuum): from 53 s (55 atoms, 4 k-points) to 99 s (110 atoms, 2 k-points) on 16 vCPUs (AMD EPYC), summing to 4.0 min.", "Together these used 17 vCPU-hours.", "These runs were for 3 cuts of its faces together."]}}